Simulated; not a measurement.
{"material": "amorphous Y₀.₉Mg₀.₁O₁.₄₅ on 4H-SiC", "family": "amorphous insulators on GaN and silicon carbide", "design": {"channel": "4H-SiC", "host": "Y", "guest": "Mg", "share": 0.1, "nitrogen": 0}, "what": "one periodic stack of amorphous Y₀.₉Mg₀.₁O₁.₄₅ and 4H-SiC(0001), with two interfaces", "formula": "Mg4Y34C120H24O67Si120", "method": "Quenched from the melt with the learned potential PET-MAD, and partly relaxed in r²SCAN with the channel's inner planes held. The barriers use this stack's line-up, HSE06 edges for the channel, and dielectric-dependent PBE0 edges for the vibrating glass. The channel is two mirrored halves, whose backs are capped with hydrogen and face each other across a gap.", "check_against_measurements": {"summary": "Barriers for holes were compared with 18 photoemission values from three groups, mostly of simple oxides on GaN. A change of insulator within one group's values was 0.63 eV off, against 1.03 eV for predicting no change, but among the metal oxides alone it was hardly better than predicting no change. Barriers for electrons failed the same check (1.6 eV off, no better than no change), and oxynitrides, the interface's own dipole and the other properties are unchecked.", "properties": {"barrier for holes": {"bar": "missed, with an error in a change of 0.63 eV, where 0.5 was allowed and predicting no change gives 1.03", "least_change_taken_as_resolved": "0.65 eV"}}, "failed": {"barrier for electrons": "an error in a change of 1.63 eV, against a bar of 0.50 and 1.60 for predicting no change"}}, "known_limit": "Against 12 measured cases on GaN and SiC, ten of this method's conduction edges were within about 0.8 eV, as often high as low. MgO's was about 3 eV too low, and that of an oxide of Al and Ti 1.5 eV too high. So a change in the barrier for electrons between insulators was no better than predicting none.", "caveats": ["By our own rule, a cell is partly crystallised if its cations' strongest Bragg peak is over half a perfect crystal's. Glassy ones have 0.15 to 0.4 of it, and some lie between.", "The hybrid's gaps of these glasses can miss those of real films by about 2 eV either way. Silica's is 9.9 eV against a measured 8.9 (Afanas'ev and Stesmans, 2000), and MgO's barriers on GaN are 2.3 eV for holes and 0.1 for electrons, against a measured 1.2 and 2.8 (Supardan and colleagues, 2019)."], "quench_ps": 13.8, "partly_crystallised": false, "strongest_bragg_peak_of_the_cations": 0.413, "barriers_ev": {"electrons": -0.487, "holes": 2.876}, "r2scan_gap_at_one_k_point_ev": 1.885, "largest_force_left_ev_angstrom": 0.163, "structure_from_learned_potential": {"lattice_angstrom": [[9.228, 5.328, 0.0], [-9.228, 5.328, 0.0], [0.0, 0.0, 45.222]], "sites_fractional": [["Si", 0.002, 0.5034, 0.6057], ["Si", 0.1708, 0.8394, 0.606], ["Si", 0.0037, 0.0048, 0.6064], ["Si", 0.1685, 0.3398, 0.6063], ["Si", 0.3369, 0.6722, 0.6064], ["Si", 0.3362, 0.1746, 0.6054], ["Si", 0.5035, 0.5067, 0.6074], ["Si", 0.6709, 0.8379, 0.6058], ["Si", 0.5027, 0.0029, 0.6058], ["Si", 0.6689, 0.335, 0.607], ["Si", 0.8374, 0.6714, 0.6077], ["Si", 0.8361, 0.1685, 0.6071], ["C", 0.1694, 0.671, 0.5925], ["C", 0.3363, 0.0058, 0.5922], ["C", 0.1685, 0.1723, 0.5924], ["C", 0.3361, 0.5047, 0.5927], ["C", 0.5027, 0.8363, 0.5921], ["C", 0.5042, 0.3391, 0.5927], ["C", 0.6708, 0.6704, 0.5928], ["C", 0.8371, 0.0035, 0.5922], ["C", 0.6694, 0.1695, 0.5926], ["C", 0.8347, 0.5032, 0.5931], ["C", 0.0027, 0.837, 0.5927], ["C", 0.0015, 0.3366, 0.5922], ["Si", 0.1671, 0.6673, 0.5505], ["Si", 0.3337, 0.001, 0.5504], ["Si", 0.1667, 0.1676, 0.5504], ["Si", 0.3338, 0.5008, 0.5507], ["Si", 0.5003, 0.8336, 0.5504], ["Si", 0.5009, 0.3345, 0.5507], ["Si", 0.6675, 0.6671, 0.5508], ["Si", 0.834, 0.0006, 0.5505], ["Si", 0.6672, 0.1672, 0.5507], ["Si", 0.8332, 0.5005, 0.5508], ["Si", 0.0, 0.8337, 0.5507], ["Si", 0.0001, 0.3336, 0.5505], ["C", 0.1667, 0.5, 0.5365], ["C", 0.3333, 0.8333, 0.5365], ["C", 0.1667, 1.0, 0.5365], ["C", 0.3333, 0.3333, 0.5365], ["C", 0.5, 0.6667, 0.5365], ["C", 0.5, 0.1667, 0.5365], ["C", 0.6667, 0.5, 0.5365], ["C", 0.8333, 0.8333, 0.5365], ["C", 0.6667, 1.0, 0.5365], ["C", 0.8333, 0.3333, 0.5365], ["C", 0.0, 0.6667, 0.5365], ["C", 0.0, 0.1667, 0.5365], ["Si", 0.1667, 0.5, 0.4946], ["Si", 0.3333, 0.8333, 0.4946], ["Si", 0.1667, 1.0, 0.4946], ["Si", 0.3333, 0.3333, 0.4946], ["Si", 0.5, 0.6667, 0.4946], ["Si", 0.5, 0.1667, 0.4946], ["Si", 0.6667, 0.5, 0.4946], ["Si", 0.8333, 0.8333, 0.4946], ["Si", 0.6667, 1.0, 0.4946], ["Si", 0.8333, 0.3333, 0.4946], ["Si", 0.0, 0.6667, 0.4946], ["Si", 0.0, 0.1667, 0.4946], ["C", 0.1667, 0.6667, 0.4807], ["C", 0.3333, 0.0, 0.4807], ["C", 0.1667, 0.1667, 0.4807], ["C", 0.3333, 0.5, 0.4807], ["C", 0.5, 0.8333, 0.4807], ["C", 0.5, 0.3333, 0.4807], ["C", 0.6667, 0.6667, 0.4807], ["C", 0.8333, 0.0, 0.4807], ["C", 0.6667, 0.1667, 0.4807], ["C", 0.8333, 0.5, 0.4807], ["C", 0.0, 0.8333, 0.4807], ["C", 0.0, 0.3333, 0.4807], ["Si", 0.1667, 0.6667, 0.4389], ["Si", 0.3333, 0.0, 0.4389], ["Si", 0.1667, 0.1667, 0.4389], ["Si", 0.3333, 0.5, 0.4389], ["Si", 0.5, 0.8333, 0.4389], ["Si", 0.5, 0.3333, 0.4389], ["Si", 0.6667, 0.6667, 0.4389], ["Si", 0.8333, 0.0, 0.4389], ["Si", 0.6667, 0.1667, 0.4389], ["Si", 0.8333, 0.5, 0.4389], ["Si", 0.0, 0.8333, 0.4389], ["Si", 0.0, 0.3333, 0.4389], ["C", 1.0, 0.5, 0.4252], ["C", 0.1667, 0.8333, 0.4252], ["C", 0.0, 0.0, 0.4252], ["C", 0.1667, 0.3333, 0.4252], ["C", 0.3333, 0.6667, 0.4252], ["C", 0.3333, 0.1667, 0.4252], ["C", 0.5, 0.5, 0.4252], ["C", 0.6667, 0.8333, 0.4252], ["C", 0.5, 1.0, 0.4252], ["C", 0.6667, 0.3333, 0.4252], ["C", 0.8333, 0.6667, 0.4252], ["C", 0.8333, 0.1667, 0.4252], ["Si", 1.0, 0.5, 0.3833], ["Si", 0.1667, 0.8333, 0.3833], ["Si", 0.0, 0.0, 0.3833], ["Si", 0.1667, 0.3333, 0.3833], ["Si", 0.3333, 0.6667, 0.3833], ["Si", 0.3333, 0.1667, 0.3833], ["Si", 0.5, 0.5, 0.3833], ["Si", 0.6667, 0.8333, 0.3833], ["Si", 0.5, 1.0, 0.3833], ["Si", 0.6667, 0.3333, 0.3833], ["Si", 0.8333, 0.6667, 0.3833], ["Si", 0.8333, 0.1667, 0.3833], ["C", 0.1667, 0.6667, 0.3693], ["C", 0.3333, 0.0, 0.3693], ["C", 0.1667, 0.1667, 0.3693], ["C", 0.3333, 0.5, 0.3693], ["C", 0.5, 0.8333, 0.3693], ["C", 0.5, 0.3333, 0.3693], ["C", 0.6667, 0.6667, 0.3693], ["C", 0.8333, 0.0, 0.3693], ["C", 0.6667, 0.1667, 0.3693], ["C", 0.8333, 0.5, 0.3693], ["C", 0.0, 0.8333, 0.3693], ["C", 0.0, 0.3333, 0.3693], ["H", 0.1667, 0.6667, 0.3457], ["H", 0.3333, 0.0, 0.3457], ["H", 0.1667, 0.1667, 0.3457], ["H", 0.3333, 0.5, 0.3457], ["H", 0.5, 0.8333, 0.3457], ["H", 0.5, 0.3333, 0.3457], ["H", 0.6667, 0.6667, 0.3457], ["H", 0.8333, 0.0, 0.3457], ["H", 0.6667, 0.1667, 0.3457], ["H", 0.8333, 0.5, 0.3457], ["H", 0.0, 0.8333, 0.3457], ["H", 0.0, 0.3333, 0.3457], ["Si", 0.9963, 0.4961, 0.9991], ["Si", 0.1684, 0.8378, 0.0009], ["Si", 0.0035, 0.0032, 0.0006], ["Si", 0.1709, 0.3361, 0.0007], ["Si", 0.3342, 0.6667, 0.9998], ["Si", 0.3359, 0.1696, 0.9988], ["Si", 0.5027, 0.5005, 0.0012], ["Si", 0.6676, 0.8308, 0.9986], ["Si", 0.5015, 0.9978, 0.9987], ["Si", 0.6654, 0.3287, 0.999], ["Si", 0.8341, 0.6658, 0.0013], ["Si", 0.8329, 0.1631, 0.9984], ["C", 0.1656, 0.6664, 0.013], ["C", 0.3368, 0.0021, 0.0134], ["C", 0.1697, 0.1689, 0.0141], ["C", 0.3357, 0.5021, 0.0143], ["C", 0.5012, 0.8323, 0.0131], ["C", 0.5016, 0.3331, 0.0139], ["C", 0.6685, 0.6674, 0.0143], ["C", 0.8334, 0.9986, 0.0133], ["C", 0.6675, 0.1639, 0.0129], ["C", 0.832, 0.4972, 0.0138], ["C", 0.0008, 0.8345, 0.0142], ["C", 0.9995, 0.3311, 0.013], ["Si", 0.1664, 0.6665, 0.0553], ["Si", 0.3344, 0.0007, 0.0553], ["Si", 0.1674, 0.1672, 0.0557], ["Si", 0.3337, 0.5005, 0.0559], ["Si", 0.5003, 0.8333, 0.0552], ["Si", 0.5002, 0.333, 0.0555], ["Si", 0.667, 0.6671, 0.0558], ["Si", 0.833, 0.9998, 0.0553], ["Si", 0.6668, 0.166, 0.0551], ["Si", 0.8329, 0.4991, 0.0555], ["Si", 0.0001, 0.8336, 0.0559], ["Si", 0.9994, 0.3326, 0.0552], ["C", 0.1667, 0.5, 0.0695], ["C", 0.3333, 0.8333, 0.0695], ["C", 0.1667, 1.0, 0.0695], ["C", 0.3333, 0.3333, 0.0695], ["C", 0.5, 0.6667, 0.0695], ["C", 0.5, 0.1667, 0.0695], ["C", 0.6667, 0.5, 0.0695], ["C", 0.8333, 0.8333, 0.0695], ["C", 0.6667, 1.0, 0.0695], ["C", 0.8333, 0.3333, 0.0695], ["C", 0.0, 0.6667, 0.0695], ["C", 0.0, 0.1667, 0.0695], ["Si", 0.1667, 0.5, 0.1114], ["Si", 0.3333, 0.8333, 0.1114], ["Si", 0.1667, 1.0, 0.1114], ["Si", 0.3333, 0.3333, 0.1114], ["Si", 0.5, 0.6667, 0.1114], ["Si", 0.5, 0.1667, 0.1114], ["Si", 0.6667, 0.5, 0.1114], ["Si", 0.8333, 0.8333, 0.1114], ["Si", 0.6667, 1.0, 0.1114], ["Si", 0.8333, 0.3333, 0.1114], ["Si", 0.0, 0.6667, 0.1114], ["Si", 0.0, 0.1667, 0.1114], ["C", 0.1667, 0.6667, 0.1253], ["C", 0.3333, 0.0, 0.1253], ["C", 0.1667, 0.1667, 0.1253], ["C", 0.3333, 0.5, 0.1253], ["C", 0.5, 0.8333, 0.1253], ["C", 0.5, 0.3333, 0.1253], ["C", 0.6667, 0.6667, 0.1253], ["C", 0.8333, 0.0, 0.1253], ["C", 0.6667, 0.1667, 0.1253], ["C", 0.8333, 0.5, 0.1253], ["C", 0.0, 0.8333, 0.1253], ["C", 0.0, 0.3333, 0.1253], ["Si", 0.1667, 0.6667, 0.167], ["Si", 0.3333, 0.0, 0.167], ["Si", 0.1667, 0.1667, 0.167], ["Si", 0.3333, 0.5, 0.167], ["Si", 0.5, 0.8333, 0.167], ["Si", 0.5, 0.3333, 0.167], ["Si", 0.6667, 0.6667, 0.167], ["Si", 0.8333, 0.0, 0.167], ["Si", 0.6667, 0.1667, 0.167], ["Si", 0.8333, 0.5, 0.167], ["Si", 0.0, 0.8333, 0.167], ["Si", 0.0, 0.3333, 0.167], ["C", 1.0, 0.5, 0.1808], ["C", 0.1667, 0.8333, 0.1808], ["C", 0.0, 0.0, 0.1808], ["C", 0.1667, 0.3333, 0.1808], ["C", 0.3333, 0.6667, 0.1808], ["C", 0.3333, 0.1667, 0.1808], ["C", 0.5, 0.5, 0.1808], ["C", 0.6667, 0.8333, 0.1808], ["C", 0.5, 1.0, 0.1808], ["C", 0.6667, 0.3333, 0.1808], ["C", 0.8333, 0.6667, 0.1808], ["C", 0.8333, 0.1667, 0.1808], ["Si", 1.0, 0.5, 0.2227], ["Si", 0.1667, 0.8333, 0.2227], ["Si", 0.0, 0.0, 0.2227], ["Si", 0.1667, 0.3333, 0.2227], ["Si", 0.3333, 0.6667, 0.2227], ["Si", 0.3333, 0.1667, 0.2227], ["Si", 0.5, 0.5, 0.2227], ["Si", 0.6667, 0.8333, 0.2227], ["Si", 0.5, 1.0, 0.2227], ["Si", 0.6667, 0.3333, 0.2227], ["Si", 0.8333, 0.6667, 0.2227], ["Si", 0.8333, 0.1667, 0.2227], ["C", 0.1667, 0.6667, 0.2367], ["C", 0.3333, 0.0, 0.2367], ["C", 0.1667, 0.1667, 0.2367], ["C", 0.3333, 0.5, 0.2367], ["C", 0.5, 0.8333, 0.2367], ["C", 0.5, 0.3333, 0.2367], ["C", 0.6667, 0.6667, 0.2367], ["C", 0.8333, 0.0, 0.2367], ["C", 0.6667, 0.1667, 0.2367], ["C", 0.8333, 0.5, 0.2367], ["C", 0.0, 0.8333, 0.2367], ["C", 0.0, 0.3333, 0.2367], ["H", 0.1667, 0.6667, 0.2603], ["H", 0.3333, 0.0, 0.2603], ["H", 0.1667, 0.1667, 0.2603], ["H", 0.3333, 0.5, 0.2603], ["H", 0.5, 0.8333, 0.2603], ["H", 0.5, 0.3333, 0.2603], ["H", 0.6667, 0.6667, 0.2603], ["H", 0.8333, 0.0, 0.2603], ["H", 0.6667, 0.1667, 0.2603], ["H", 0.8333, 0.5, 0.2603], ["H", 0.0, 0.8333, 0.2603], ["H", 0.0, 0.3333, 0.2603], ["Y", 0.2363, 0.7846, 0.807], ["Y", 0.6564, 0.172, 0.7362], ["O", 0.1193, 0.3965, 0.8252], ["O", 0.1776, 0.8463, 0.6425], ["O", 0.3521, 0.3266, 0.7966], ["Y", 0.0279, 0.6881, 0.6751], ["O", 0.1864, 0.3285, 0.9021], ["O", 0.1678, 0.8485, 0.9643], ["O", 0.3616, 0.2175, 0.697], ["Y", 0.1573, 0.1878, 0.6741], ["O", 0.1457, 0.8409, 0.9079], ["O", 0.6584, 0.8111, 0.7028], ["O", 0.3117, 0.0058, 0.8218], ["Y", 0.414, 0.7795, 0.8734], ["Y", 0.1561, 0.4978, 0.7373], ["O", 0.8495, 0.6799, 0.6444], ["O", 0.6771, 0.1532, 0.8238], ["O", 0.5204, 0.0051, 0.8979], ["O", 0.4349, 0.1279, 0.7579], ["O", 0.8454, 0.1997, 0.7142], ["O", 0.8983, 0.792, 0.8492], ["O", 0.7011, 0.3665, 0.7073], ["O", 0.671, 0.3332, 0.6439], ["Y", 0.752, 0.5376, 0.743], ["O", 0.7305, 0.3613, 0.7755], ["O", 0.1819, 0.3451, 0.9644], ["O", 0.9919, 0.4929, 0.9629], ["O", 0.0066, 0.506, 0.6424], ["Y", 0.0868, 0.4224, 0.8711], ["Y", 0.6471, 0.6405, 0.8679], ["Y", 0.0321, 0.8826, 0.739], ["Y", 0.0211, 0.1855, 0.9344], ["O", 0.5037, 0.992, 0.9619], ["Y", 0.3486, 0.4997, 0.9328], ["O", 0.8428, 0.7445, 0.7677], ["Y", 0.8848, 0.346, 0.8053], ["O", 0.0026, 0.3036, 0.7699], ["O", 0.6742, 0.8418, 0.6419], ["Mg", 0.834, 0.8014, 0.8076], ["O", 0.3345, 0.1248, 0.8909], ["Mg", 0.9394, 0.6359, 0.8652], ["O", 0.5555, 0.3328, 0.8495], ["Mg", 0.9917, 0.1666, 0.7333], ["O", 0.9972, 0.0217, 0.7046], ["O", 0.6449, 0.8356, 0.8811], ["Y", 0.3497, 0.3121, 0.8717], ["O", 0.1679, 0.3489, 0.6431], ["Y", 0.9616, 0.8328, 0.9326], ["O", 0.5337, 0.4982, 0.7368], ["Y", 0.3867, 0.5505, 0.811], ["Y", 0.1765, 0.9538, 0.8624], ["O", 0.8192, 0.6257, 0.9006], ["O", 0.3604, 0.6954, 0.7133], ["O", 0.0542, 0.5142, 0.6967], ["O", 0.1121, 0.1017, 0.7604], ["Y", 0.6686, 0.4897, 0.9372], ["Y", 0.5405, 0.7115, 0.7408], ["Y", 0.6658, 0.9775, 0.9312], ["Y", 0.1514, 0.6658, 0.9389], ["O", 0.497, 0.9947, 0.6419], ["O", 0.5749, 0.9358, 0.7605], ["Mg", 0.1819, 0.5153, 0.6636], ["Y", 0.5529, 0.3937, 0.6746], ["O", 0.6617, 0.3227, 0.9631], ["O", 0.3358, 0.1853, 0.642], ["O", 0.4267, 0.7966, 0.8263], ["O", 0.1465, 0.7765, 0.7635], ["O", 0.0121, 0.0113, 0.9645], ["O", 0.4023, 0.5516, 0.8587], ["Y", 0.3547, 0.0308, 0.9316], ["O", 0.8859, 0.4329, 0.8531], ["O", 0.3383, 0.1711, 0.9629], ["O", 0.1433, 0.7243, 0.8506], ["O", 0.51, 0.4781, 0.9044], ["O", 0.8799, 0.7024, 0.7071], ["O", 0.3275, 0.661, 0.9631], ["Y", 0.6343, 0.9332, 0.8055], ["O", 0.325, 0.6319, 0.7722], ["Y", 0.8362, 0.8508, 0.6745], ["O", 0.8313, 0.1512, 0.9614], ["Y", 0.5125, 0.8358, 0.6732], ["O", 0.1907, 0.8748, 0.7041], ["O", 0.5045, 0.0131, 0.7022], ["Y", 0.6764, 0.2279, 0.8686], ["O", 0.337, 0.6751, 0.6431], ["O", 0.8331, 0.6656, 0.9649], ["O", 0.5074, 0.506, 0.965], ["Y", 0.3398, 0.2689, 0.7431], ["Y", 0.1002, 0.1923, 0.8027], ["O", 0.9154, 0.9806, 0.9101], ["Y", 0.3488, 0.0243, 0.6711], ["O", 0.507, 0.5113, 0.6433], ["Y", 0.4887, 0.2153, 0.8048], ["O", 0.1235, 0.1285, 0.8503], ["O", 0.8396, 0.1708, 0.6428], ["O", 0.1868, 0.3319, 0.7172], ["O", 0.8661, 0.0098, 0.814], ["O", 0.01, 0.0098, 0.6428], ["Y", 0.3484, 0.8779, 0.7372], ["O", 0.6238, 0.7075, 0.8137], ["Y", 0.8858, 0.0158, 0.8648], ["Y", 0.8423, 0.317, 0.6751], ["O", 0.6656, 0.8289, 0.9624], ["O", 0.2449, 0.6095, 0.9023], ["O", 0.8734, 0.2026, 0.8863]]}, "structure_after_r2scan": {"lattice_angstrom": [[9.228, 5.328, 0.0], [-9.228, 5.328, 0.0], [0.0, 0.0, 45.222]], "sites_fractional": [["Si", 0.9983, 0.5004, 0.6053], ["Si", 0.1667, 0.8355, 0.6056], ["Si", 0.9999, 0.0005, 0.6062], ["Si", 0.1663, 0.3376, 0.6061], ["Si", 0.333, 0.669, 0.6065], ["Si", 0.334, 0.1722, 0.6054], ["Si", 0.5013, 0.5054, 0.607], ["Si", 0.6666, 0.8357, 0.6058], ["Si", 0.4996, 0.0005, 0.6064], ["Si", 0.6666, 0.3331, 0.6064], ["Si", 0.8342, 0.6692, 0.6068], ["Si", 0.8344, 0.1668, 0.6072], ["C", 0.1664, 0.6681, 0.5924], ["C", 0.3337, 0.0033, 0.5925], ["C", 0.1659, 0.1696, 0.5926], ["C", 0.3338, 0.5027, 0.5927], ["C", 0.4991, 0.8342, 0.5923], ["C", 0.5017, 0.3373, 0.5926], ["C", 0.668, 0.6693, 0.5926], ["C", 0.834, 0.0013, 0.5924], ["C", 0.667, 0.1669, 0.5928], ["C", 0.8321, 0.5012, 0.5927], ["C", 0.0003, 0.8346, 0.5922], ["C", 0.9995, 0.3345, 0.5922], ["Si", 0.1667, 0.6667, 0.5505], ["Si", 0.3335, 0.0006, 0.5505], ["Si", 0.1662, 0.1671, 0.5505], ["Si", 0.3335, 0.5005, 0.5507], ["Si", 0.4997, 0.8332, 0.5505], ["Si", 0.5005, 0.3342, 0.5506], ["Si", 0.667, 0.667, 0.5507], ["Si", 0.8334, 0.0002, 0.5506], ["Si", 0.6667, 0.1665, 0.5508], ["Si", 0.8328, 0.5001, 0.5506], ["Si", 0.9997, 0.8333, 0.5505], ["Si", 0.9997, 0.3332, 0.5505], ["C", 0.1667, 0.5, 0.5365], ["C", 0.3333, 0.8333, 0.5365], ["C", 0.1667, 1.0, 0.5365], ["C", 0.3333, 0.3333, 0.5365], ["C", 0.5, 0.6667, 0.5365], ["C", 0.5, 0.1667, 0.5365], ["C", 0.6667, 0.5, 0.5365], ["C", 0.8333, 0.8333, 0.5365], ["C", 0.6667, 1.0, 0.5365], ["C", 0.8333, 0.3333, 0.5365], ["C", 0.0, 0.6667, 0.5365], ["C", 0.0, 0.1667, 0.5365], ["Si", 0.1667, 0.5, 0.4946], ["Si", 0.3333, 0.8333, 0.4946], ["Si", 0.1667, 1.0, 0.4946], ["Si", 0.3333, 0.3333, 0.4946], ["Si", 0.5, 0.6667, 0.4946], ["Si", 0.5, 0.1667, 0.4946], ["Si", 0.6667, 0.5, 0.4946], ["Si", 0.8333, 0.8333, 0.4946], ["Si", 0.6667, 1.0, 0.4946], ["Si", 0.8333, 0.3333, 0.4946], ["Si", 0.0, 0.6667, 0.4946], ["Si", 0.0, 0.1667, 0.4946], ["C", 0.1667, 0.6667, 0.4807], ["C", 0.3333, 0.0, 0.4807], ["C", 0.1667, 0.1667, 0.4807], ["C", 0.3333, 0.5, 0.4807], ["C", 0.5, 0.8333, 0.4807], ["C", 0.5, 0.3333, 0.4807], ["C", 0.6667, 0.6667, 0.4807], ["C", 0.8333, 0.0, 0.4807], ["C", 0.6667, 0.1667, 0.4807], ["C", 0.8333, 0.5, 0.4807], ["C", 0.0, 0.8333, 0.4807], ["C", 0.0, 0.3333, 0.4807], ["Si", 0.1667, 0.6667, 0.4389], ["Si", 0.3333, 0.0, 0.4389], ["Si", 0.1667, 0.1667, 0.4389], ["Si", 0.3333, 0.5, 0.4389], ["Si", 0.5, 0.8333, 0.4389], ["Si", 0.5, 0.3333, 0.4389], ["Si", 0.6667, 0.6667, 0.4389], ["Si", 0.8333, 0.0, 0.4389], ["Si", 0.6667, 0.1667, 0.4389], ["Si", 0.8333, 0.5, 0.4389], ["Si", 0.0, 0.8333, 0.4389], ["Si", 0.0, 0.3333, 0.4389], ["C", 1.0, 0.5, 0.4252], ["C", 0.1667, 0.8333, 0.4252], ["C", 0.0, 0.0, 0.4252], ["C", 0.1667, 0.3333, 0.4252], ["C", 0.3333, 0.6667, 0.4252], ["C", 0.3333, 0.1667, 0.4252], ["C", 0.5, 0.5, 0.4252], ["C", 0.6667, 0.8333, 0.4252], ["C", 0.5, 1.0, 0.4252], ["C", 0.6667, 0.3333, 0.4252], ["C", 0.8333, 0.6667, 0.4252], ["C", 0.8333, 0.1667, 0.4252], ["Si", 1.0, 0.5, 0.3833], ["Si", 0.1667, 0.8333, 0.3833], ["Si", 0.0, 0.0, 0.3833], ["Si", 0.1667, 0.3333, 0.3833], ["Si", 0.3333, 0.6667, 0.3833], ["Si", 0.3333, 0.1667, 0.3833], ["Si", 0.5, 0.5, 0.3833], ["Si", 0.6667, 0.8333, 0.3833], ["Si", 0.5, 1.0, 0.3833], ["Si", 0.6667, 0.3333, 0.3833], ["Si", 0.8333, 0.6667, 0.3833], ["Si", 0.8333, 0.1667, 0.3833], ["C", 0.1667, 0.6667, 0.3693], ["C", 0.3333, 0.0, 0.3693], ["C", 0.1667, 0.1667, 0.3693], ["C", 0.3333, 0.5, 0.3693], ["C", 0.5, 0.8333, 0.3693], ["C", 0.5, 0.3333, 0.3693], ["C", 0.6667, 0.6667, 0.3693], ["C", 0.8333, 0.0, 0.3693], ["C", 0.6667, 0.1667, 0.3693], ["C", 0.8333, 0.5, 0.3693], ["C", 0.0, 0.8333, 0.3693], ["C", 0.0, 0.3333, 0.3693], ["H", 0.1667, 0.6667, 0.3457], ["H", 0.3333, 0.0, 0.3457], ["H", 0.1667, 0.1667, 0.3457], ["H", 0.3333, 0.5, 0.3457], ["H", 0.5, 0.8333, 0.3457], ["H", 0.5, 0.3333, 0.3457], ["H", 0.6667, 0.6667, 0.3457], ["H", 0.8333, 0.0, 0.3457], ["H", 0.6667, 0.1667, 0.3457], ["H", 0.8333, 0.5, 0.3457], ["H", 0.0, 0.8333, 0.3457], ["H", 0.0, 0.3333, 0.3457], ["Si", 0.9948, 0.4957, 0.9988], ["Si", 0.167, 0.8352, 0.0011], ["Si", 0.9987, 0.9964, 0.0003], ["Si", 0.1659, 0.3315, 0.0003], ["Si", 0.3353, 0.6638, 1.0], ["Si", 0.3322, 0.1675, 0.9988], ["Si", 0.5015, 0.4984, 0.0014], ["Si", 0.6668, 0.8307, 0.9983], ["Si", 0.5, 0.9964, 0.9992], ["Si", 0.6634, 0.3254, 0.9992], ["Si", 0.8313, 0.6633, 0.0014], ["Si", 0.8341, 0.1622, 0.9983], ["C", 0.1661, 0.6647, 0.0127], ["C", 0.3351, 0.0009, 0.0133], ["C", 0.1652, 0.1646, 0.0136], ["C", 0.3331, 0.4976, 0.014], ["C", 0.5001, 0.8308, 0.0131], ["C", 0.4996, 0.3304, 0.0138], ["C", 0.6665, 0.6664, 0.0142], ["C", 0.8326, 0.997, 0.0133], ["C", 0.6673, 0.162, 0.0129], ["C", 0.8301, 0.4952, 0.0136], ["C", 0.9992, 0.831, 0.0143], ["C", 0.9983, 0.3311, 0.0128], ["Si", 0.1665, 0.6661, 0.0552], ["Si", 0.3341, 0.0006, 0.0554], ["Si", 0.1664, 0.1663, 0.0555], ["Si", 0.3332, 0.4995, 0.0558], ["Si", 0.5002, 0.833, 0.0553], ["Si", 0.4999, 0.3325, 0.0555], ["Si", 0.6666, 0.6671, 0.0557], ["Si", 0.8329, 0.9994, 0.0552], ["Si", 0.667, 0.1657, 0.0551], ["Si", 0.8324, 0.4986, 0.0555], ["Si", 0.9997, 0.833, 0.0559], ["Si", 0.9991, 0.3326, 0.0552], ["C", 0.1667, 0.5, 0.0695], ["C", 0.3333, 0.8333, 0.0695], ["C", 0.1667, 1.0, 0.0695], ["C", 0.3333, 0.3333, 0.0695], ["C", 0.5, 0.6667, 0.0695], ["C", 0.5, 0.1667, 0.0695], ["C", 0.6667, 0.5, 0.0695], ["C", 0.8333, 0.8333, 0.0695], ["C", 0.6667, 1.0, 0.0695], ["C", 0.8333, 0.3333, 0.0695], ["C", 0.0, 0.6667, 0.0695], ["C", 0.0, 0.1667, 0.0695], ["Si", 0.1667, 0.5, 0.1114], ["Si", 0.3333, 0.8333, 0.1114], ["Si", 0.1667, 1.0, 0.1114], ["Si", 0.3333, 0.3333, 0.1114], ["Si", 0.5, 0.6667, 0.1114], ["Si", 0.5, 0.1667, 0.1114], ["Si", 0.6667, 0.5, 0.1114], ["Si", 0.8333, 0.8333, 0.1114], ["Si", 0.6667, 1.0, 0.1114], ["Si", 0.8333, 0.3333, 0.1114], ["Si", 0.0, 0.6667, 0.1114], ["Si", 0.0, 0.1667, 0.1114], ["C", 0.1667, 0.6667, 0.1253], ["C", 0.3333, 0.0, 0.1253], ["C", 0.1667, 0.1667, 0.1253], ["C", 0.3333, 0.5, 0.1253], ["C", 0.5, 0.8333, 0.1253], ["C", 0.5, 0.3333, 0.1253], ["C", 0.6667, 0.6667, 0.1253], ["C", 0.8333, 0.0, 0.1253], ["C", 0.6667, 0.1667, 0.1253], ["C", 0.8333, 0.5, 0.1253], ["C", 0.0, 0.8333, 0.1253], ["C", 0.0, 0.3333, 0.1253], ["Si", 0.1667, 0.6667, 0.167], ["Si", 0.3333, 0.0, 0.167], ["Si", 0.1667, 0.1667, 0.167], ["Si", 0.3333, 0.5, 0.167], ["Si", 0.5, 0.8333, 0.167], ["Si", 0.5, 0.3333, 0.167], ["Si", 0.6667, 0.6667, 0.167], ["Si", 0.8333, 0.0, 0.167], ["Si", 0.6667, 0.1667, 0.167], ["Si", 0.8333, 0.5, 0.167], ["Si", 0.0, 0.8333, 0.167], ["Si", 0.0, 0.3333, 0.167], ["C", 1.0, 0.5, 0.1808], ["C", 0.1667, 0.8333, 0.1808], ["C", 0.0, 0.0, 0.1808], ["C", 0.1667, 0.3333, 0.1808], ["C", 0.3333, 0.6667, 0.1808], ["C", 0.3333, 0.1667, 0.1808], ["C", 0.5, 0.5, 0.1808], ["C", 0.6667, 0.8333, 0.1808], ["C", 0.5, 1.0, 0.1808], ["C", 0.6667, 0.3333, 0.1808], ["C", 0.8333, 0.6667, 0.1808], ["C", 0.8333, 0.1667, 0.1808], ["Si", 1.0, 0.5, 0.2227], ["Si", 0.1667, 0.8333, 0.2227], ["Si", 0.0, 0.0, 0.2227], ["Si", 0.1667, 0.3333, 0.2227], ["Si", 0.3333, 0.6667, 0.2227], ["Si", 0.3333, 0.1667, 0.2227], ["Si", 0.5, 0.5, 0.2227], ["Si", 0.6667, 0.8333, 0.2227], ["Si", 0.5, 1.0, 0.2227], ["Si", 0.6667, 0.3333, 0.2227], ["Si", 0.8333, 0.6667, 0.2227], ["Si", 0.8333, 0.1667, 0.2227], ["C", 0.1667, 0.6667, 0.2367], ["C", 0.3333, 0.0, 0.2367], ["C", 0.1667, 0.1667, 0.2367], ["C", 0.3333, 0.5, 0.2367], ["C", 0.5, 0.8333, 0.2367], ["C", 0.5, 0.3333, 0.2367], ["C", 0.6667, 0.6667, 0.2367], ["C", 0.8333, 0.0, 0.2367], ["C", 0.6667, 0.1667, 0.2367], ["C", 0.8333, 0.5, 0.2367], ["C", 0.0, 0.8333, 0.2367], ["C", 0.0, 0.3333, 0.2367], ["H", 0.1667, 0.6667, 0.2603], ["H", 0.3333, 0.0, 0.2603], ["H", 0.1667, 0.1667, 0.2603], ["H", 0.3333, 0.5, 0.2603], ["H", 0.5, 0.8333, 0.2603], ["H", 0.5, 0.3333, 0.2603], ["H", 0.6667, 0.6667, 0.2603], ["H", 0.8333, 0.0, 0.2603], ["H", 0.6667, 0.1667, 0.2603], ["H", 0.8333, 0.5, 0.2603], ["H", 0.0, 0.8333, 0.2603], ["H", 0.0, 0.3333, 0.2603], ["Y", 0.2315, 0.8057, 0.8079], ["Y", 0.6316, 0.1625, 0.7358], ["O", 0.0894, 0.3741, 0.8306], ["O", 0.1685, 0.8374, 0.6421], ["O", 0.3253, 0.3286, 0.7956], ["Y", 0.0128, 0.6784, 0.6739], ["O", 0.1833, 0.3153, 0.9017], ["O", 0.1677, 0.8444, 0.9643], ["O", 0.3346, 0.1999, 0.6971], ["Y", 0.1381, 0.1776, 0.6735], ["O", 0.1784, 0.8426, 0.9087], ["O", 0.6474, 0.8043, 0.704], ["O", 0.3414, 0.0294, 0.8272], ["Y", 0.4162, 0.7637, 0.8762], ["Y", 0.1318, 0.4828, 0.7373], ["O", 0.8431, 0.6766, 0.6433], ["O", 0.6561, 0.1573, 0.8225], ["O", 0.5151, 0.9942, 0.8975], ["O", 0.4217, 0.1369, 0.7579], ["O", 0.8254, 0.1932, 0.7149], ["O", 0.8278, 0.7414, 0.8441], ["O", 0.6757, 0.3522, 0.7058], ["O", 0.6663, 0.3301, 0.6432], ["Y", 0.7279, 0.5265, 0.7406], ["O", 0.7185, 0.3638, 0.7754], ["O", 0.1686, 0.3333, 0.9637], ["O", 0.9913, 0.4995, 0.9626], ["O", 0.9987, 0.4998, 0.6421], ["Y", 0.0434, 0.3841, 0.8761], ["Y", 0.6325, 0.6092, 0.8708], ["Y", 0.0114, 0.8749, 0.7382], ["Y", 0.0229, 0.1596, 0.933], ["O", 0.5004, 0.9917, 0.9622], ["Y", 0.3415, 0.4808, 0.9339], ["O", 0.8175, 0.733, 0.7645], ["Y", 0.8658, 0.3436, 0.8076], ["O", 0.9835, 0.2976, 0.7722], ["O", 0.6637, 0.8381, 0.6421], ["Mg", 0.7859, 0.7803, 0.8035], ["O", 0.3743, 0.1449, 0.8886], ["Mg", 0.9111, 0.6186, 0.8622], ["O", 0.5485, 0.3605, 0.8466], ["Mg", 0.9683, 0.1536, 0.7328], ["O", 0.9773, 0.0129, 0.7037], ["O", 0.6444, 0.8177, 0.8853], ["Y", 0.3313, 0.3087, 0.8685], ["O", 0.1651, 0.346, 0.6429], ["Y", 0.9769, 0.8181, 0.933], ["O", 0.5088, 0.4881, 0.7372], ["Y", 0.3563, 0.5522, 0.8097], ["Y", 0.1811, 0.9585, 0.8668], ["O", 0.8226, 0.6238, 0.9014], ["O", 0.3439, 0.68, 0.7152], ["O", 0.037, 0.5047, 0.6968], ["O", 0.0854, 0.0931, 0.7601], ["Y", 0.6683, 0.4854, 0.9381], ["Y", 0.5352, 0.709, 0.7432], ["Y", 0.6661, 0.9885, 0.9321], ["Y", 0.1654, 0.6636, 0.9397], ["O", 0.49, 0.9909, 0.6426], ["O", 0.5475, 0.9372, 0.7609], ["Mg", 0.1709, 0.5081, 0.6636], ["Y", 0.5277, 0.3717, 0.6721], ["O", 0.6559, 0.3145, 0.963], ["O", 0.335, 0.1829, 0.6421], ["O", 0.4103, 0.7894, 0.8297], ["O", 0.1431, 0.8174, 0.7664], ["O", 0.9987, 0.9903, 0.9637], ["O", 0.4104, 0.5507, 0.8564], ["Y", 0.3618, 0.0366, 0.9325], ["O", 0.8551, 0.4066, 0.8577], ["O", 0.3282, 0.1687, 0.9627], ["O", 0.104, 0.738, 0.8465], ["O", 0.4986, 0.4557, 0.9055], ["O", 0.8629, 0.6899, 0.7057], ["O", 0.3351, 0.655, 0.963], ["Y", 0.6092, 0.9358, 0.8053], ["O", 0.2679, 0.6335, 0.7751], ["Y", 0.8205, 0.8386, 0.6738], ["O", 0.839, 0.1513, 0.9615], ["Y", 0.5008, 0.8265, 0.6739], ["O", 0.1707, 0.8586, 0.7039], ["O", 0.482, 0.9978, 0.7028], ["Y", 0.6002, 0.2023, 0.8667], ["O", 0.3284, 0.6691, 0.6434], ["O", 0.828, 0.662, 0.9651], ["O", 0.5064, 0.5014, 0.9652], ["Y", 0.3151, 0.2618, 0.7423], ["Y", 0.0754, 0.1814, 0.8029], ["O", 0.008, 0.9782, 0.9009], ["Y", 0.3308, 0.0108, 0.6712], ["O", 0.5041, 0.5107, 0.6431], ["Y", 0.482, 0.2319, 0.802], ["O", 0.1168, 0.1135, 0.8477], ["O", 0.8403, 0.1698, 0.6431], ["O", 0.1624, 0.3201, 0.7164], ["O", 0.8362, 0.9927, 0.8156], ["O", 0.002, 0.9995, 0.6426], ["Y", 0.3243, 0.8583, 0.7375], ["O", 0.5769, 0.7133, 0.7945], ["Y", 0.8721, 0.9791, 0.8654], ["Y", 0.8278, 0.3094, 0.6748], ["O", 0.6661, 0.8344, 0.962], ["O", 0.2305, 0.5872, 0.9012], ["O", 0.8708, 0.1532, 0.8948]]}, "definitions": "The barrier for holes is the channel's valence edge less the insulator's, and that for electrons is the insulator's conduction edge less the channel's. By our own rule, the glass's valence edge passes over one filled level for every 20 anions, which in oxides usually puts it 0.2 to 0.7 eV under the highest, and with nitrogen can put it further. Its conduction edge passes over up to as many empty levels that are spread over fewer than ten atoms.", "run_times": ["r²SCAN and HSE06 on the channel's crystal (8 atoms): 8 s on 16 vCPUs (Intel Xeon).", "melt, quench and vibrations of the glass with PET-MAD, 6 runs (98 atoms): 1,147 to 1,421 s each on 4 vCPUs (AMD EPYC, Intel Xeon).", "r²SCAN relaxation of the glass in the DFT code, 6 runs (98 atoms): 162 to 300 s each on 16 vCPUs (AMD EPYC, Intel Xeon).", "levels of the glass in the DFT code, once with HSE06 and twice with dielectric-dependent PBE0, 6 runs (98 atoms): 188 to 278 s each on 16 vCPUs (AMD EPYC).", "melt and quench of the insulator on the channel with PET-MAD, 10 runs (273 atoms): 613 to 1,813 s each on 16 vCPUs (AMD EPYC, Intel Xeon).", "r²SCAN relaxation of the stack in the DFT code, 10 runs (369 atoms): 160 to 442 s each on 16 vCPUs (AMD EPYC, Intel Xeon)."]}